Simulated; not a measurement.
{"fragment": "O3", "formula": "O3", "covered_by": "(Cp)*, 2 in the cell, or 1.3 a nm²", "abbreviations": {"Cp": "cyclopentadienyl, C5H5"}, "face": "Rh(111)", "about": "Part of a network of reactions for the thermal atomic layer deposition of Rh on itself. The slab was cut from the crystal at rev-vdW-DF2's lattice (a = 3.811 Å), and is 6.6 Å thick, with its lowest 50% of atoms held. In rev-vdW-DF2's tests of this slab with Cl, CO and an adatom, a finer k-mesh than the energies' moved an energy of adsorption by up to 0.01 eV (0.6%), a wider cell (where the site was the same) by 0.04 eV (2.1%), and more held layers by 0.06 eV (3.0%), where the percentages are of those energies' mean size. The clean slab has no moment in rev-vdW-DF2, but r²SCAN+rVV10 has a magnetic state that is 3 meV an atom lower, which isn't used.", "method": "Plane-wave PAW DFT in our DFT code. rev-vdW-DF2 made the structures and vibrations, from starts that learned potentials proposed, and r²SCAN+rVV10, optB88-vdW and RPBE are single points on those structures. optB88-vdW is close kin to rev-vdW-DF2, so their agreement shows little. RPBE has no dispersion, so it binds large fragments too weakly, to the slab and to each other. A star marks what is adsorbed. Energies are electronic, with no zero-point energy unless they say so. PET-MAD ran with D3 dispersion. The slab is Rh100, with its lowest 50 atoms held, in a cell of 1.57 nm² by 25 Å, with a dipole correction. Its k-mesh is 2×2 shifted for structures and 3×3 for energies, which are extrapolated from a Gaussian smearing of 0.2 eV. Each energy had a search for lower electronic states. rev-vdW-DF2's also tested for a magnet, and the other methods have spin only where it found one. In a bond or a structure the slab's atoms are marked (s) and the layer's (l), and z is from the slab's highest atom under the layer alone. Atoms count as bonded within 1.22 times the sum of their covalent radii plus 0.1 Å, and hollows of different stacking aren't told apart. The layer's copies are spectators, and whatever the equation names is added to them. Every structure has that same count, which stay whole on the slab but are arranged anew, and its energy is taken against the layer alone, as its own search arranged it, which needn't be the lowest way. What is added can squeeze the spectators into the rest of a small cell, which can cost more than on a wide face at this coverage. Only a metal atom that is added, bare or in a complex, may bond to spectators, and not if one of its ligands is their like. Any other bond to one counts as another species, and so as another step. Whether such a layer would form, or last at a process's temperature, isn't tested here.", "the_layer_alone_in_rev-vdW-DF2": {"copies_by_their_bonds": {"C to 1 Rh (×5)": 2}}, "known_errors": ["Against 9 binding energies of H, O and small molecules on Ru, Rh and Ir, derived from measurements, the mean absolute error was 0.33 eV (29% of the mean size) in rev-vdW-DF2, 0.49 (43%) in r²SCAN+rVV10, 0.33 (29%) in optB88-vdW and 0.29 (25%) in RPBE. In rev-vdW-DF2, all of them were too strong. RPBE's error is mostly that of NH₃ and two alkanes, which it binds too weakly or not at all. In rev-vdW-DF2, 7 differences between them of over 0.2 eV (0.61 on average) were 25% off, and 100% had the right sign. So rev-vdW-DF2 missed our pass mark (0.2 eV and 25%, with differences under 50% off and 85% right in sign). Trends between faces are barely tested. No measured case had a halogen, a precursor or a large ligand, or was on Mo or a compound.", "That check is of clean faces. Among spectators only two values were checked, water's binding among O on Ru and CO's barrier to burning among O on Rh (with 0.44 of a layer, against the measured 0.5), and the mean absolute error was 0.18 eV (20% of the mean size) in rev-vdW-DF2, 0.33 (37%) in r²SCAN+rVV10, 0.18 (21%) in optB88-vdW and 0.27 (30%) in RPBE. These are too few for a pass.", "A lower arrangement may exist. A fragment that is no step's reactant has seldom had such a start.", "Of 161 random states and tops on covered faces, a search twice as long from another seed found one lower by over 0.1 eV for 29 (18%), by 1.12 eV at most, and only a higher one for 25. It found one for 1 of the 2 that had none.", "In 14 random cases with no spin in the narrower cells, VASP's r²SCAN+rVV10 gave the saddles' heights over their two ends within 0.008 eV of this program's on average (1.0% of their mean size), and 0.04 eV at worst."], "search": "The learned potential PET-MAD relaxed 56 starts, and then 32 changes to the lowest. The starts brought the free molecule down onto the layer or into a hole in it, or took its poses from the clean face, so a lower form may lie behind a barrier. Some were set aside, as it broke up (39 starts). Another learned potential relaxed the lowest again. DFT relaxed 5 of the proposed structures.", "outcome": "No minimum was found in which it and the layer both stay whole, with no bond between them that would count as another species. In rev-vdW-DF2 the lowest of the starts that broke gave O2* + O*.", "run_times": ["a search for a fragment's layers with the learned potential PET-MAD (160 atoms): 1,438 s on 16 vCPUs (AMD EPYC).", "anneals by molecular dynamics, and relaxations with a learned potential, and not DFT (120 atoms): 133 s on one shared H100.", "relaxations with a learned potential, and not DFT, 2 runs (120 to 123 atoms): 1 to 3 s each on one shared H100.", "rev-vdW-DF2 relaxation of a slab in our DFT code, 13 runs (120 to 123 atoms): 124 to 2,318 s each on 16 vCPUs (AMD EPYC, Intel Xeon).", "rev-vdW-DF2 single point on a slab in our DFT code, with a search for lower electronic states, 6 runs (120 to 123 atoms): 63 to 3,073 s each on 16 vCPUs (AMD EPYC, Intel Xeon).", "a search for a fragment's poses with the learned potential PET-MAD (103 atoms): 1,157 s on 16 vCPUs (AMD EPYC).", "a search for a fragment's poses among spectators with the learned potential PET-MAD (123 atoms): 1,434 s on 16 vCPUs (Intel Xeon).", "r²SCAN+rVV10 single point on a slab in our DFT code, with a search for lower electronic states, 3 runs (120 to 123 atoms): 460 to 813 s each on 16 vCPUs (AMD EPYC, Intel Xeon).", "optB88-vdW single point on a slab in our DFT code, with a search for lower electronic states, 2 runs (120 atoms): 134 to 145 s each on 16 vCPUs (AMD EPYC).", "RPBE single point on a slab in our DFT code, with a search for lower electronic states, 2 runs (120 atoms): 84 to 152 s each on 16 vCPUs (AMD EPYC, Intel Xeon).", "rev-vdW-DF2 relaxation with a molecule's height held in our DFT code, with the learned potential PET-MAD choosing the steps, 2 runs (123 atoms): 153 to 356 s each on 16 vCPUs (AMD EPYC, Intel Xeon).", "optB88-vdW single point on a slab in our DFT code, with a search for lower electronic states (123 atoms): 347 s on 32 vCPUs (AMD EPYC).", "RPBE single point on a slab in our DFT code, with a search for lower electronic states (123 atoms): 1,281 s on 32 vCPUs (Intel Xeon)."]}